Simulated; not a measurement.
{"formula": "Tl2CaCeS4", "space_group": "P2/m", "property": "electric field gradients and quadrupole couplings", "method": {"name": "r²SCAN+rVV10", "program": "dft", "known_error": "In our tests on 74 crystals, 83 quadrupole couplings of various elements lay typically 10% from the measured ones, and within 25% four times in five, though small ones can be far off."}, "notes": ["The gradients are for atoms at rest. Vzz is the tensor's principal value of largest size. A coupling is the size of eQVzz/h, for the isotope's tabulated quadrupole moment Q (Stone, IAEA, INDC(NDS)-0833, 2021). A site's number counts its element's sites in the structure's order.", "Spin–orbit coupling is left out, which can move the gradients at and beside Tl and Ce. In our tests it moved some heavy elements' by next to nothing, and Bi's in Bi₂Se₃ by over half.", "We haven't compared a gradient at Tl1 and Tl2 with measurement, so the known error doesn't cover it.", "The remaining notes are on the crystal's structure and ground state.", "r²SCAN leaves the 4f electron of trivalent Ce at the Fermi level, which can make an insulator a metal. A partly filled 4f shell has several states in r²SCAN, and a calculation can end in one that is up to 0.1 eV per atom above the lowest.", "With spin–orbit coupling a gap in r²SCAN+rVV10 is usually too narrow, so it needn't be nearer the real one than the gap without."], "caution": "The crystal's structure or ground state is in some doubt; see the notes after the results.", "values": {"sites": {"Tl1": {"Vzz_1e21_V_per_m2": -6.52, "asymmetry": 0.25}, "Tl2": {"Vzz_1e21_V_per_m2": -7.39, "asymmetry": 0.28}, "Ca": {"Vzz_1e21_V_per_m2": 1.05, "asymmetry": 0.15, "isotope": "43Ca", "quadrupole_coupling_size_MHz": 1.04, "highest_NQR_line_MHz": 0.222}, "Ce": {"Vzz_1e21_V_per_m2": null}, "S1": {"Vzz_1e21_V_per_m2": 1.89, "asymmetry": 0.05, "Vzz_axis": "at 47° to its shortest bond (to Ce)", "isotope": "33S", "quadrupole_coupling_size_MHz": 3.17, "highest_NQR_line_MHz": 1.58}, "S2": {"Vzz_1e21_V_per_m2": 1.9, "asymmetry": 0.53, "Vzz_axis": "at 52° to its shortest bond (to Ce)", "isotope": "33S", "quadrupole_coupling_size_MHz": 3.18, "highest_NQR_line_MHz": 1.66}}}, "structure": {"cell": {"a": 6.985, "b": 4.111, "c": 7.736, "beta": 107.71}, "sites": [["Tl", "1a", 0, 0, 0], ["Tl", "1e", 0.5, 0.5, 0], ["Ca", "1f", 0, 0.5, 0.5], ["Ce", "1g", 0.5, 0, 0.5], ["S", "2m", 0.2481, 0, 0.7021], ["S", "2n", 0.275, 0.5, 0.2969]], "relaxed_in": "r²SCAN+rVV10", "starting_structure": "a calculated one from the Alexandria database"}, "ground_state": {"method": "r²SCAN+rVV10", "program": "dft", "energy_above_hull_meV_per_atom": 30, "magnetic_order": "none"}, "notes_on_the_results": {"notes": ["In 10²¹ V/m², Vzz comes out as +8.62 (asymmetry 0.75) at Ce. That isn't given as a value, since the f shell may be partly filled, and this calculation can't be relied on for which of its orbitals are filled.", "By Löwdin's projections, S1's p orbital along the axis of Vzz holds 1.52 electrons, and the two across it 1.59 each on average; S2's p orbital along the axis of Vzz holds 1.51 electrons, and the two across it 1.56 each on average. These counts move charge from anions to cations, so they compare only between sites with like neighbours, and to about 0.03 electron. In our tests an imbalance of under 0.2 electron followed the gradient poorly.", "The remaining notes are on the crystal's structure and ground state.", "In r²SCAN+rVV10, a gap as narrow as this crystal's is often half the real one, or less.", "Its Ce comes out tetravalent, with no moment, which is doubtful in a compound without N, O, F or Cl: in our tests Ce was trivalent in all 30 such compounds that had a gap and a measured structure, though most of their formulas ask for that. So the real crystal, if it exists, may have moments on Ce, and then a narrower gap or none, whatever the method's usual error."]}, "run_times": {"this_property": ["r²SCAN+rVV10 single point with electric field gradients (8 atoms, 200 k-points): 66 s on 4 vCPUs (Intel Xeon).", "r²SCAN+rVV10 single point (8 atoms, 200 k-points): 87 s on 4 vCPUs (Intel Xeon).", "Together these used 10 vCPU-minutes."]}}